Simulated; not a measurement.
{"formula": "Mg2MnWO6", "space_group": "P2_1/c", "property": "electric field gradients and quadrupole couplings", "method": {"name": "r²SCAN+U (U = 1.7 eV on Mn and 3 eV on W)", "program": "dft", "known_error": "In our tests on 74 crystals, none a known magnet or with a U, 83 quadrupole couplings lay typically 10% from the measured ones, but small ones can be far off, and in four salts with nearly degenerate d orbitals Fe's Mössbauer splittings were mostly 1.6 to 3 times too large."}, "notes": ["The gradients are for atoms at rest. Vzz is the tensor's principal value of largest size. A coupling is the size of eQVzz/h, for the isotope's tabulated quadrupole moment Q (Stone, IAEA, INDC(NDS)-0833, 2021). A site's number counts its element's sites in the structure's order.", "Spin–orbit coupling is left out, which can move the gradients at and beside W. In our tests it moved some heavy elements' by next to nothing, and Bi's in Bi₂Se₃ by over half.", "We haven't compared a gradient at W with measurement, so the known error doesn't cover it.", "The gradients are those of the magnetic state, whose order, uneven filling of the orbitals or slight distortion can give a site a gradient or an asymmetry that the structure's symmetry forbids. Where it makes a site's atoms differ, the largest is given. An NQR line leaves out the hyperfine field of that order, which would split it.", "The remaining notes are on the crystal's structure and ground state.", "In our tests on oxides of divalent Mn or Ni, the gap in r²SCAN with a U was mostly too narrow, by up to 1.8 eV.", "r²SCAN+U can choose the wrong magnetic order, or give one to a crystal that really has none."], "caution": "Some of these results are doubtful; see the notes after them.", "values": {"sites": {"Mg": {"Vzz_1e21_V_per_m2": -1.85, "asymmetry": 0.33, "isotope": "25Mg", "quadrupole_coupling_size_MHz": 8.89, "highest_NQR_line_MHz": 2.61}, "Mn": {"Vzz_1e21_V_per_m2": -7.21, "asymmetry": 0.84, "Vzz_axis": "towards a neighbouring O", "isotope": "55Mn", "quadrupole_coupling_size_MHz": 57.5, "highest_NQR_line_MHz": 15.6}, "W": {"Vzz_1e21_V_per_m2": -9.3, "asymmetry": 0.5}, "O1": {"Vzz_1e21_V_per_m2": 1.87, "asymmetry": 0.64, "isotope": "17O", "quadrupole_coupling_size_MHz": 1.16, "highest_NQR_line_MHz": 0.325}, "O2": {"Vzz_1e21_V_per_m2": 1.66, "asymmetry": 0.46, "isotope": "17O", "quadrupole_coupling_size_MHz": 1.03, "highest_NQR_line_MHz": 0.296}, "O3": {"Vzz_1e21_V_per_m2": 1.96, "asymmetry": 0.84, "isotope": "17O", "quadrupole_coupling_size_MHz": 1.21, "highest_NQR_line_MHz": 0.329}}}, "structure": {"cell": {"a": 5.166, "b": 5.327, "c": 9.33, "beta": 123.5}, "sites": [["Mg", "4e", 0.2251, 0.0409, 0.7254], ["Mn", "2a", 0, 0, 0], ["W", "2d", 0.5, 0, 0.5], ["O", "4e", 0.139, 0.1691, 0.4562], ["O", "4e", 0.2449, 0.7049, 0.4011], ["O", "4e", 0.4073, 0.1011, 0.2762]], "relaxed_in": "r²SCAN+U (U = 1.7 eV on Mn and 3 eV on W)", "starting_structure": "a calculated one from the Materials Project"}, "ground_state": {"method": "r²SCAN+U", "program": "dft", "energy_above_hull_meV_per_atom": 70, "magnetic_order": "antiferromagnetic"}, "notes_on_the_results": {"notes": ["By Löwdin's projections, Mn's d orbitals hold 5.21 electrons, and dxy + dx²−y² − (dxz + dyz)/2 − dz² is −0.02, with z along the axis of Vzz. These counts move charge from anions to cations, so they compare only between sites with like neighbours, and to about 0.03 electron. A positive imbalance makes Vzz more positive, but uneven p orbitals, which aren't counted, often outweigh it.", "Where the asymmetry is near 1, Vzz's sign and axis say little.", "The remaining notes are on the crystal's structure and ground state.", "Another structure of this formula, one from the Materials Project in space group R3, lies 53 meV per atom below the crystal."]}, "run_times": {"this_property": ["r²SCAN+U single point with electric field gradients (40 atoms, 96 k-points, spin-polarised): 33 s on 16 vCPUs (AMD EPYC).", "r²SCAN+U single point (40 atoms, 96 k-points, spin-polarised): 61 s on 16 vCPUs (AMD EPYC).", "Together these used 25 vCPU-minutes."]}}